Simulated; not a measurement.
{"formula": "LaCu10In", "space_group": "Pmmm", "property": "relaxed structure and formation energy", "method": {"name": "r²SCAN", "program": "our DFT code", "known_error": "On alloys and other crystals with few anions or none in our tests, it missed measured formation enthalpies by 0.05 eV per atom and volumes by 1.5% on average. Its competing phases and elements may have used any of our builds. Put on one zero, their energies agreed within 0.13 meV per atom in nine of ten, but about one magnetic run in fifty ended in another state."}, "notes": ["A learned potential took the relaxation's first steps, and DFT finished it. No distortion of lower symmetry was looked for, except any that an order of spins or orbitals brings, so the crystal may be unstable against one.", "The hull is built from a list of measured and predicted phases of these elements, in the same method. Most of those were relaxed by a learned potential and then loosely by DFT, which in a few left the potential's cell as it was.", "In our tests the cohesive energies of 22 transition metals missed by 0.4 eV per atom on average, and a compound carries its elements' errors in proportion.", "The states at the Fermi level are averaged over about 0.1 eV.", "A label such as Cu1 counts that element's sites, in the structure's order.", "The formation energy is relative to double hcp La, fcc Cu and tetragonal In.", "Our list of phases has no other structure of this formula, so none was compared."], "values": {"formation_energy_eV_per_atom": -0.052, "energy_above_hull_meV_per_atom": 84, "cohesive_energy_eV_per_atom": 3.82, "band_gap_eV": 0.0, "states_at_fermi_level_per_eV_per_atom": 0.39, "unenhanced_sommerfeld_coefficient_mJ_per_K2_per_mol_of_atoms": 0.92, "density_g_per_cm3": 8.4, "volume_Å3_per_atom": 14.64, "magnetic_order": "none", "dimensions_of_bonding": 3, "is_polar": false, "nearest_neighbours_Å": {"Cu–Cu": 2.44, "Cu–In": 2.69, "La–Cu": 2.97}, "neighbours": {"La": "18 Cu at 2.97 to 3.25 Å", "Cu1": "8 Cu (4 at 2.44 and 4 at 2.46 Å) and 4 In at 3.22 Å [distorted icosahedron]", "Cu2": "8 Cu (4 at 2.52 and 4 at 2.62 Å) and 4 La at 3.22 Å [distorted icosahedron]", "Cu3": "9 Cu at 2.44 to 2.83 Å, 2 In at 2.81 Å and 1 La at 3.00 Å", "Cu4": "8 Cu (4 at 2.46, 2 at 2.62 and 2 at 2.83 Å), 1 In at 2.69 Å and 2 La at 2.97 Å", "Cu5": "8 Cu at 2.46 to 2.53 Å, 2 In at 3.20 Å and 2 La at 3.25 Å [distorted icosahedron]", "In": "18 Cu (6 at 2.69 to 2.81 and 12 at 3.20 to 3.22 Å)"}, "lowest_mixture_of_other_formulas": [{"formula": "LaCu5In", "space_group": "Pnnm", "share_of_atoms": 0.583, "formation_energy_eV_per_atom": -0.233, "structure_is_from": "the Materials Project"}, {"formula": "Cu", "share_of_atoms": 0.417}], "energy_above_that_mixture_meV_per_atom": 84}, "structure": {"cell": {"a": 4.1, "b": 4.957, "c": 8.643}, "sites": [["La", "1a", 0, 0, 0], ["Cu", "1d", 0.5, 0, 0.5], ["Cu", "1f", 0.5, 0.5, 0], ["Cu", "2q", 0, 0, 0.3473], ["Cu", "2r", 0, 0.5, 0.1891], ["Cu", "4v", 0.5, 0.25, 0.2544], ["In", "1g", 0, 0.5, 0.5]], "relaxed_in": "r²SCAN", "before_relaxation": {"source": "a calculated one from the Alexandria database", "space_group": "Pmmm", "cell": {"a": 4.131, "b": 5.02, "c": 8.713}, "sites": [["La", "1a", 0, 0, 0], ["Cu", "1d", 0.5, 0, 0.5], ["Cu", "1f", 0.5, 0.5, 0], ["Cu", "2q", 0, 0, 0.3462], ["Cu", "2r", 0, 0.5, 0.1847], ["Cu", "4v", 0.5, 0.2497, 0.2538], ["In", "1g", 0, 0.5, 0.5]]}}, "repeats": [{"of": "relaxation and ground state", "report": ["VASP relaxed LaCu₁₀In again in r²SCAN, from our DFT code's structure but with its own starting spins, with VASP's own PAW files and energies of the elements. Our DFT code's values are in brackets.", "It has space group Pmmm, with a = 4.094 Å (4.100 Å), b = 4.954 Å (4.957 Å), c = 8.658 Å (8.643 Å), and no atom shifted by more than 0.004 Å within the cell.", "Formation energy: −0.054 eV per atom (−0.052).", "Volume: 14.63 Å³ per atom (14.64).", "Gap: 0.00 eV (0.00)."], "run_times": {"this_calculation": ["The learned potential PET-OMat, finite-difference Hessian to precondition DFT's relaxation, 2 runs (12 atoms): 7 to 10 s each on 4 vCPUs (AMD EPYC)."]}}], "notes_on_the_results": {"notes": ["No lower state came from starting with parallel spins."]}, "run_times": {"relaxation_and_ground_state": ["The learned potential PET-MAD, first guess at the structure, which DFT may not use (12 atoms): 10 s on 4 vCPUs (AMD EPYC).", "Our DFT code, r²SCAN single point, 5 runs (12 atoms): from 18 s (48 k-points, spin-polarised) to 48 s (504 k-points) on 4 vCPUs (Intel Xeon), summing to 2.4 min.", "Our DFT code, r²SCAN relaxation, 2 runs (12 atoms): 11 s (240 k-points, 5 steps) and 13 s (504 k-points, 4 steps) on 16 vCPUs (Intel Xeon).", "Our DFT code, r²SCAN single point with band energies (12 atoms, 252 k-points, bands at 236 k-points): 28 s on 16 vCPUs (Intel Xeon).", "Together these used 24 vCPU-minutes."]}}